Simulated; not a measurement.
{"formula": "NaScF4", "space_group": "P3_1", "property": "Bader charges", "method": {"name": "r²SCAN, with Bader's analysis of the density", "program": "our DFT code", "known_error": "In our tests on over 100 crystals, our DFT code's and VASP's mean charges of an element differed by 0.01 e in the median, and by about 0.3 e at most, in perchlorates, where our DFT code's match a calculation with all the electrons."}, "notes": ["A Bader charge is not an oxidation state: in a salt it's usually smaller, and in an alloy it also counts how the atoms share the space.", "Our own script averages the atoms' charges, and gives any maximum of the density on a bond between two like atoms of a non-metal or metalloid to those atoms.", "The remaining notes are on the crystal's structure and ground state.", "The gap of a halide in r²SCAN is typically 25 to 35% too narrow, by our tests."], "structure": {"cell": {"a": 7.469, "c": 9.236}, "sites": [["Na", "3a", 0.0077, 0.1711, 0], ["Na", "3a", 0.1621, 0.499, 0.6997], ["Sc", "3a", 0.0339, 0.6934, 0.0247], ["Sc", "3a", 0.5002, 0.1514, 0.0307], ["F", "3a", 0.018, 0.241, 0.2468], ["F", "3a", 0.1451, 0.462, 0.4539], ["F", "3a", 0.1659, 0.5308, 0.9488], ["F", "3a", 0.1761, 0.0394, 0.4133], ["F", "3a", 0.3423, 0.2554, 0.1505], ["F", "3a", 0.3757, 0.3668, 0.5901], ["F", "3a", 0.498, 0.3708, 0.8939], ["F", "3a", 0.6017, 0.3947, 0.374]], "relaxed_in": "r²SCAN", "starting_structure": "a calculated one from the Materials Cloud three-dimensional crystals database, as copied in the data set Massive Atomic Diversity"}, "values": {"mean_charges_e": {"Na": 0.92, "Sc": 2.26, "F": -0.8}, "mean_basin_volumes_Å3": {"Na": 8.7, "Sc": 8.0, "F": 14.4}}, "ground_state": {"method": "r²SCAN", "program": "our DFT code", "energy_above_hull_meV_per_atom": 6, "magnetic_order": "none"}, "notes_on_the_results": {"notes": ["The remaining notes are on the crystal's structure and ground state.", "The crystal lies 6 meV per atom above another structure of this formula, in space group P3_1 too but with its atoms arranged differently."]}, "run_times": {"this_property": ["Our DFT code, r²SCAN single point with Bader charges (36 atoms, 100 k-points): 22 s on 16 vCPUs (AMD EPYC)."]}}